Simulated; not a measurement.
{"material": "amorphous SiO₂/largely crystalline HfO₂ with an oxide layer of 50% Be and 50% Mg", "family": "dipole layers between amorphous silica and largely crystalline hafnia", "design": {"dopant": "Mg", "codopant": "Be", "share": 50}, "added_cations_1e14_per_cm2": {"Be": 3.63, "Mg": 3.63}, "method": "Learned potentials made this structure. NEP89 quenched the two films, and PET-MAD relaxed them, and then, with every mass set to 25 u, melted the middle of the stack at 5000 K, held it at 3200 K for 4.5 ps, cooled it to 1400 K in 9 ps and then to 100 K, and relaxed it. r²SCAN at 500 eV (PAW, Γ point, dipole correction) then relaxed it for up to 12 steps, towards 0.12 eV/Å. Atoms tagged 0 stayed where the potentials put them, and those tagged 2 moved as one body. The undoped stacks' and crystalline oxides' values were calculated beforehand in the DFT code, with the same PAW files. A threshold shift is the vacuum step of a blank, which is the same stack with a layer of HfO₂, less this stack's.", "check_against_measurements": "This method missed its check: for six elements, differences between mean shifts were 0.32 V off, where 0.25 was allowed and predicting no change gives 0.44. That supports a large change's direction, and not its size. The other quantities are unchecked. No measured shift was compared for Be.", "limits": "There is no silicon channel, gate metal or fixed charge, and the layer was put at the interface by hand. The potentials have no explicit long-range electrostatics. PET-MAD's energies favour large dipoles more than r²SCAN's do, so it probably exaggerates differences between layers. The slab's free faces can set its gap. The melt's height is fixed by an assumed volume for each oxide, which the added thickness mostly repeats.", "note": "This is one small glass. Its step scatters from glass to glass by 0.6 to 1.2 V, depending on the layer, so only the mean of many is a prediction. A state's shares are as the DFT code divides it among the atoms, and another division would give other shares.", "zero_of_the_shifts": "The blank only adds HfO₂ to HfO₂, which should shift nothing, yet its vacuum step lies 0.26 ± 0.05 V from that of the stack with no layer, for an unknown cause. So the zero of these shifts is unsure by about that much, and those from the blank were mostly more negative than the measured ones. This layer's mean shift is negative from the blank and positive from the stack with no layer, so the calculation doesn't show which way it moves a threshold.", "threshold_shift_of_all_cells_V": {"mean": -0.134, "standard_error": 0.073, "cells": 125, "mean_from_the_stack_with_no_layer": 0.137}, "r2SCAN": {"vacuum_step_hafnia_less_silica_eV": -0.728, "slab_gap_eV": 4.213, "highest_filled_state_shares": {"O": 0.95, "Si": 0.0, "Hf": 0.04, "Be": 0.0, "Mg": 0.0}, "lowest_empty_state_shares": {"O": 0.53, "Si": 0.24, "Hf": 0.01, "Be": 0.01, "Mg": 0.22}, "threshold_shift_V": -0.443, "largest_force_left_eV_per_angstrom": 0.216, "dopants": {"Be": {"effective_coordination_number": 3.28, "oxygen_bond_angstrom": 1.579, "share_of_its_oxygens_on_Si": 0.6, "share_of_its_oxygens_on_Hf": 0.5}, "Mg": {"effective_coordination_number": 3.75, "oxygen_bond_angstrom": 2.003, "share_of_its_oxygens_on_Si": 0.57, "share_of_its_oxygens_on_Hf": 0.5}}, "Si_O_Si_bridges": 41, "oxygens_on_one_Si": 14, "O_O_bonds": 0}, "structure_from_the_learned_potentials": {"cell_angstrom": [10.5, 10.5, 28.0], "elements": "O O O O O Si Si O O O O O O O Si O O Si O O O Si Si Si Si O O Si O O O Si O Si O O O O O O O Si O O O Si O Si O O Si Si O O Si O Si O O Si Si O O O Si O Si O O Si O Si Hf Hf Hf Hf Hf O O O O Hf O O Hf O Hf Hf Hf O O O O Hf O Hf O O O O O O O O O O O O O O O Hf Hf O Hf O Hf O O O Hf O Hf O O O O Hf O Hf O Hf Hf Hf O O O O O O O O O Hf Be Be O Mg Be Mg O O Mg Be O O O O O Mg", "tags": "1110111100111110000111101000101100000110110110000100000100101100011000012121212121222121221112221112222122112112122122121111221111112122122122111111111111111111", "positions_angstrom": [[4.765, 8.073, 11.218], [2.216, 7.247, 10.503], [2.044, 4.652, 10.21], [6.349, 4.383, 5.878], [6.852, 9.007, 9.318], [2.682, 5.803, 11.18], [1.682, 5.37, 14.298], [4.269, 5.591, 11.012], [3.03, 7.819, 6.231], [0.044, 4.913, 8.609], [0.143, 0.427, 10.175], [8.575, 2.026, 12.013], [8.143, 0.288, 10.434], [6.343, 6.3, 12.375], [4.058, 9.374, 11.894], [4.617, 9.996, 6.399], [5.6, 1.878, 5.885], [1.66, 4.864, 8.665], [2.139, 3.711, 7.633], [2.149, 5.591, 12.696], [7.508, 8.867, 12.064], [7.765, 5.55, 12.655], [2.48, 8.561, 9.569], [7.954, 4.515, 6.143], [5.498, 6.655, 11.029], [3.749, 8.804, 8.58], [10.024, 2.492, 7.564], [2.183, 3.877, 6.012], [6.384, 2.674, 10.237], [4.959, 3.397, 7.958], [6.232, 2.111, 14.185], [7.828, 3.006, 10.888], [3.728, 3.622, 5.582], [8.817, 10.15, 6.279], [9.662, 0.844, 5.547], [1.021, 2.878, 5.417], [1.15, 9.013, 8.577], [7.828, 4.774, 14.078], [6.343, 6.593, 9.613], [2.187, 6.271, 8.07], [7.828, 4.489, 11.453], [5.069, 1.622, 15.22], [5.723, 0.973, 8.357], [9.344, 8.571, 10.042], [2.809, 9.738, 10.7], [6.803, 7.678, 8.43], [1.872, 5.429, 5.604], [10.202, 9.527, 9.061], [5.679, 7.827, 7.261], [5.098, 0.03, 12.076], [5.149, 3.364, 6.33], [10.038, 2.383, 5.937], [9.385, 9.998, 7.78], [8.171, 4.303, 7.758], [5.798, 0.552, 6.775], [3.743, 2.017, 9.853], [9.48, 3.697, 8.506], [8.848, 3.365, 5.397], [9.72, 10.275, 12.649], [4.233, 8.568, 7.066], [7.868, 9.208, 10.541], [9.076, 2.984, 9.85], [7.244, 10.468, 6.396], [8.555, 5.945, 5.626], [9.135, 7.288, 6.346], [0.045, 5.389, 14.143], [5.154, 2.275, 9.174], [8.223, 7.359, 7.704], [0.26, 7.228, 6.523], [1.817, 6.752, 6.559], [8.934, 8.699, 5.544], [9.388, 0.696, 11.406], [0.971, 1.415, 22.167], [5.368, 4.856, 18.449], [3.565, 3.165, 21.082], [10.254, 8.634, 18.478], [8.813, 6.665, 21.059], [3.218, 1.378, 17.204], [2.449, 4.914, 20.787], [1.665, 5.239, 17.748], [7.694, 4.916, 20.774], [2.773, 3.436, 16.961], [4.936, 3.169, 22.556], [7.378, 10.159, 22.592], [6.23, 1.413, 22.178], [8.981, 10.202, 18.993], [3.566, 6.667, 21.079], [7.876, 6.741, 17.054], [8.811, 10.165, 21.058], [2.122, 3.162, 22.603], [8.952, 6.662, 12.504], [1.501, 8.064, 17.759], [2.183, 6.764, 15.05], [6.23, 4.915, 22.176], [10.18, 3.164, 22.534], [0.975, 4.912, 22.169], [1.977, 9.508, 15.307], [3.979, 8.457, 16.926], [6.772, 4.89, 16.759], [4.975, 1.421, 20.597], [4.976, 8.415, 20.595], [7.379, 6.665, 22.59], [2.121, 6.665, 22.596], [3.877, 6.729, 18.953], [7.695, 8.414, 20.771], [10.222, 1.418, 20.577], [6.251, 2.985, 18.497], [9.054, 3.262, 18.946], [10.223, 8.419, 20.579], [6.58, 8.296, 16.842], [3.78, 10.072, 18.962], [6.232, 8.412, 22.174], [8.794, 8.642, 13.679], [7.378, 3.166, 22.592], [0.974, 8.416, 22.167], [6.471, 6.604, 18.687], [3.564, 10.168, 21.079], [4.934, 10.168, 22.55], [7.663, 9.929, 14.722], [2.12, 10.165, 22.6], [2.562, 9.957, 17.211], [9.324, 6.66, 18.731], [4.99, 1.377, 18.427], [6.315, 10.212, 18.569], [10.181, 6.666, 22.533], [4.935, 6.666, 22.555], [3.768, 3.275, 18.875], [5.317, 8.384, 18.49], [9.068, 8.662, 16.935], [2.882, 6.737, 17.116], [0.84, 2.886, 17.749], [10.36, 4.766, 18.314], [8.812, 3.166, 21.059], [10.049, 1.459, 18.419], [2.447, 1.417, 20.784], [10.223, 4.913, 20.581], [0.85, 10.447, 18.125], [2.45, 8.418, 20.786], [4.973, 4.92, 20.596], [4.023, 0.595, 14.628], [10.179, 10.171, 22.533], [7.694, 1.414, 20.781], [9.314, 4.988, 16.614], [7.554, 10.144, 16.839], [1.631, 8.223, 14.434], [9.105, 5.449, 15.015], [3.145, 8.983, 13.175], [7.817, 3.248, 17.367], [3.101, 9.978, 14.341], [6.197, 4.035, 14.997], [0.273, 7.991, 13.684], [8.64, 1.44, 16.988], [2.218, 1.02, 10.186], [10.294, 6.607, 13.233], [8.482, 6.994, 15.077], [4.55, 3.057, 15.76], [2.126, 4.09, 15.112], [5.838, 0.91, 16.502], [4.089, 5.131, 16.92], [6.626, 0.435, 13.193]]}, "structure_after_r2SCAN": {"cell_angstrom": [10.5, 10.5, 28.0], "elements": "O O O O O Si Si O O O O O O O Si O O Si O O O Si Si Si Si O O Si O O O Si O Si O O O O O O O Si O O O Si O Si O O Si Si O O Si O Si O O Si Si O O O Si O Si O O Si O Si Hf Hf Hf Hf Hf O O O O Hf O O Hf O Hf Hf Hf O O O O Hf O Hf O O O O O O O O O O O O O O O Hf Hf O Hf O Hf O O O Hf O Hf O O O O Hf O Hf O Hf Hf Hf O O O O O O O O O Hf Be Be O Mg Be Mg O O Mg Be O O O O O Mg", "tags": "1110111100111110000111101000101100000110110110000100000100101100011000012121212121222121221112221112222122112112122122121111221111112122122122111111111111111111", "positions_angstrom": [[4.782, 8.186, 11.123], [2.218, 7.321, 10.433], [2.07, 4.681, 10.195], [6.349, 4.383, 5.878], [6.924, 8.936, 9.421], [2.688, 5.896, 11.088], [1.569, 5.81, 14.096], [4.273, 5.672, 10.985], [3.03, 7.819, 6.231], [0.044, 4.913, 8.609], [0.143, 0.51, 10.054], [8.318, 2.073, 11.939], [8.211, 0.294, 10.345], [6.379, 6.489, 12.279], [4.141, 9.539, 11.747], [4.617, 9.996, 6.399], [5.6, 1.878, 5.885], [1.66, 4.864, 8.665], [2.139, 3.711, 7.633], [2.122, 5.804, 12.561], [7.766, 9.048, 12.186], [7.836, 5.728, 12.386], [2.472, 8.636, 9.544], [7.954, 4.515, 6.143], [5.483, 6.746, 10.953], [3.749, 8.804, 8.58], [10.024, 2.492, 7.564], [2.183, 3.877, 6.012], [6.301, 2.674, 10.177], [4.959, 3.397, 7.958], [5.913, 2.626, 13.634], [7.708, 3.091, 10.801], [3.728, 3.622, 5.582], [8.817, 10.15, 6.279], [9.662, 0.844, 5.547], [1.021, 2.878, 5.417], [1.15, 9.013, 8.577], [7.903, 5.085, 13.879], [6.275, 6.566, 9.529], [2.187, 6.271, 8.07], [7.617, 4.58, 11.283], [4.936, 2.215, 14.838], [5.723, 0.973, 8.357], [9.422, 8.572, 10.07], [2.826, 9.838, 10.624], [6.803, 7.678, 8.43], [1.872, 5.429, 5.604], [10.202, 9.527, 9.061], [5.679, 7.827, 7.261], [5.175, 0.2, 11.895], [5.149, 3.364, 6.33], [10.038, 2.383, 5.937], [9.385, 9.998, 7.78], [8.171, 4.303, 7.758], [5.798, 0.552, 6.775], [3.674, 2.03, 9.794], [9.48, 3.697, 8.506], [8.848, 3.365, 5.397], [9.942, 10.753, 12.604], [4.233, 8.568, 7.066], [7.98, 9.216, 10.613], [9.065, 2.994, 9.867], [7.244, 10.468, 6.396], [8.555, 5.945, 5.626], [9.135, 7.288, 6.346], [-0.036, 5.888, 13.93], [5.093, 2.261, 9.145], [8.223, 7.359, 7.704], [0.26, 7.228, 6.523], [1.817, 6.752, 6.559], [8.934, 8.699, 5.544], [9.392, 0.896, 11.283], [1.023, 2.198, 21.71], [5.373, 5.624, 18.012], [3.618, 3.948, 20.625], [10.305, 9.414, 17.9], [8.866, 7.448, 20.602], [3.229, 2.161, 16.947], [2.501, 5.696, 20.329], [1.677, 6.036, 17.358], [7.746, 5.698, 20.317], [2.782, 4.164, 16.659], [4.988, 3.952, 22.098], [7.43, 10.942, 22.135], [6.282, 2.196, 21.721], [9.007, 10.922, 18.463], [3.618, 7.449, 20.622], [7.859, 7.386, 16.668], [8.864, 10.947, 20.601], [2.175, 3.945, 22.146], [9.067, 6.624, 11.96], [1.644, 8.874, 17.493], [2.138, 7.223, 14.741], [6.283, 5.697, 21.718], [10.233, 3.947, 22.077], [1.027, 5.695, 21.712], [1.885, 9.926, 14.951], [4.091, 9.183, 16.451], [6.711, 5.679, 16.301], [5.028, 2.204, 20.14], [5.028, 9.198, 20.138], [7.432, 7.448, 22.133], [2.173, 7.448, 22.139], [3.949, 7.479, 18.5], [7.747, 9.197, 20.314], [10.275, 2.201, 20.12], [6.298, 3.76, 18.001], [9.068, 4.013, 18.529], [10.276, 9.202, 20.122], [6.772, 9.082, 16.534], [3.833, 10.792, 18.489], [6.284, 9.195, 21.717], [8.979, 9.314, 13.872], [7.431, 3.949, 22.135], [1.027, 9.199, 21.709], [6.512, 7.336, 18.282], [3.616, 10.951, 20.621], [4.987, 10.951, 22.093], [7.652, 10.743, 14.436], [2.172, 10.948, 22.142], [2.662, 10.732, 16.709], [9.366, 7.484, 18.218], [5.055, 2.159, 18.015], [6.362, 11.014, 18.188], [10.234, 7.449, 22.076], [4.987, 7.449, 22.098], [3.848, 4.082, 18.497], [5.371, 9.17, 18.059], [9.3, 9.499, 16.153], [2.913, 7.507, 16.703], [0.904, 3.679, 17.514], [10.41, 5.513, 17.965], [8.864, 3.948, 20.602], [10.098, 2.225, 17.972], [2.5, 2.2, 20.327], [10.275, 5.696, 20.124], [0.851, 11.241, 17.472], [2.502, 9.201, 20.328], [5.026, 5.702, 20.139], [3.799, 1.082, 14.593], [10.231, 10.953, 22.075], [7.746, 2.197, 20.324], [9.258, 5.587, 16.319], [7.619, 10.985, 16.475], [1.64, 8.638, 14.029], [9.066, 5.91, 14.727], [3.237, 9.246, 13.057], [7.888, 4.066, 16.901], [3.089, 10.355, 14.094], [6.048, 4.71, 14.59], [0.264, 8.375, 13.314], [8.695, 2.261, 16.548], [2.129, 1.094, 10.157], [10.178, 7.017, 12.878], [8.453, 7.48, 14.69], [4.489, 3.688, 15.364], [1.957, 4.503, 14.879], [5.846, 1.625, 16.088], [4.084, 5.858, 16.471], [6.657, 0.988, 12.865]]}, "run_times": ["melt and quench of 2 cells with the learned potential PET-MAD, 64 runs (160 atoms): 2,148 to 7,943 s each on 4 vCPUs (AMD EPYC, Intel Xeon).", "r²SCAN relaxation, 126 runs (160 atoms): 101 to 791 s each on 16 vCPUs (AMD EPYC, Intel Xeon).", "HSE06 single point, 4 runs (160 atoms): 426 to 880 s each on 16 vCPUs (AMD EPYC, Intel Xeon)."]}